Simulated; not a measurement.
{"formula": "Sr2YSbO6", "space_group": "P2_1/c", "property": "band gap under pressure", "method": {"name": "r²SCAN, from cells of slightly less and more volume with the shape and atoms relaxed, at 0 K", "program": "dft", "known_error": "In our tests of r²SCAN on nine mostly stiff crystals without moments, the gap's dE/d ln V was on average 1.0 eV from the measured one and its dE/dP 7 meV per GPa, though a soft crystal's error per GPa can be many times that."}, "notes": ["The slopes leave out spin–orbit coupling, which can change them.", "The remaining notes are on the crystal's structure and ground state.", "The gap in r²SCAN is typically 20 to 30% too narrow, by our tests."], "caution": "The crystal's structure or ground state is in some doubt; see the notes after the results.", "values": {"gap_slope_with_pressure_meV_per_GPa": 68.2, "gap_slope_with_log_volume_eV": -9.91, "least_direct_gap_slope_with_log_volume_eV": -9.87, "hydrostatic_bulk_modulus_GPa": 145}, "structure": {"cell": {"a": 5.814, "b": 5.865, "c": 10.07, "beta": 125.03}, "sites": [["Sr", "4e", 0.2583, 0.0328, 0.7505], ["Y", "2a", 0, 0, 0], ["Sb", "2d", 0.5, 0, 0.5], ["O", "4e", 0.1893, 0.0201, 0.2651], ["O", "4e", 0.2683, 0.7008, 0.039], ["O", "4e", 0.3438, 0.228, 0.0414]], "relaxed_in": "r²SCAN", "starting_structure": "a calculated one from the Materials Project"}, "ground_state": {"method": "r²SCAN", "program": "dft", "energy_above_hull_meV_per_atom": 0, "band_gap_eV": 4.79, "band_gap_with_spin_orbit_eV": 4.79, "magnetic_order": "none"}, "notes_on_the_results": {"notes": ["With 2% less and more volume (steps of 0.02 in ln V), and the shape and atoms relaxed, the pressure changes by +3.03 and −2.78 GPa, which is a bulk modulus of 145 GPa. Each 1% of volume changes a by 0.32%, b by 0.35% and c by 0.33%, and the angles too.", "The r²SCAN gap changes by +200 meV when squeezed and by −196 meV when stretched, so dE/d ln V is −9.91 eV and dE/dP is 68.2 meV per GPa.", "The least direct gap changes by +199 meV when squeezed and by −196 meV when stretched, so its dE/d ln V is −9.87 eV and its dE/dP is 68.0 meV per GPa.", "The remaining notes are on the crystal's structure and ground state.", "Learned potentials relaxed some other structures of this formula and put them higher, and DFT didn't calculate them, so one may still be lower."]}, "run_times": {"this_property": ["r²SCAN relaxation in a fixed cell, 9 runs (20 atoms, 150 k-points): from 10 s (1 step) to 24 s (4 steps) on 16 vCPUs (AMD EPYC), summing to 2.7 min.", "r²SCAN single point with band energies, 3 runs (20 atoms, 36 k-points, bands at 59 k-points): 8 to 12 s each on 16 vCPUs (AMD EPYC), summing to 31 s.", "Together these used 52 vCPU-minutes."]}}